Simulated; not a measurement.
{"formula": "MgTaPd14", "space_group": "P4/mmm", "property": "relaxed structure and formation energy", "method": {"name": "r²SCAN", "program": "dft", "known_error": "On alloys and other crystals with few anions or none in our tests, it missed measured formation enthalpies by 0.05 eV per atom and volumes by 1.5% on average. Its competing phases and elements may have used any of our builds. Put on one zero, their energies agreed within 0.13 meV per atom in nine of ten, but about one magnetic run in fifty ended in another state."}, "notes": ["A learned potential took the relaxation's first steps, and DFT finished it. No distortion of lower symmetry was looked for, except any that an order of spins or orbitals brings, so the crystal may be unstable against one.", "The values with spin–orbit coupling rest on a further run, with no atom moved. All the others leave it out.", "The hull is built from a list of measured and predicted phases of these elements, in the same method. Most of those were relaxed by a learned potential and then loosely by DFT, which in a few left the potential's cell as it was.", "In our tests the cohesive energies of 22 transition metals missed by 0.4 eV per atom on average, and a compound carries its elements' errors in proportion.", "The states at the Fermi level are averaged over about 0.1 eV.", "A label such as Pd1 counts that element's sites, in the structure's order.", "The formation energy is relative to hcp Mg, bcc Ta and fcc Pd (ferromagnetic in r²SCAN, unlike the real metal; the moments lower that metal by about 10 meV per Pd atom).", "Our list of phases has no other structure of this formula, so none was compared."], "values": {"formation_energy_eV_per_atom": -0.284, "energy_above_hull_meV_per_atom": 29, "cohesive_energy_eV_per_atom": 4.48, "band_gap_eV": 0.0, "states_at_fermi_level_per_eV_per_atom": 0.82, "unenhanced_sommerfeld_coefficient_mJ_per_K2_per_mol_of_atoms": 1.93, "density_g_per_cm3": 11.68, "volume_Å3_per_atom": 15.07, "magnetic_order": "none", "formation_energy_with_spin_orbit_eV_per_atom": -0.283, "band_gap_with_spin_orbit_eV": 0.0, "states_at_fermi_level_with_spin_orbit_per_eV_per_atom": 0.81, "dimensions_of_bonding": 3, "is_polar": false, "nearest_neighbours_Å": {"Ta–Pd": 2.72, "Pd–Pd": 2.74, "Mg–Pd": 2.76}, "neighbours": {"Mg": "12 Pd (8 at 2.76 and 4 at 2.78 Å) [cuboctahedron]", "Ta": "12 Pd (8 at 2.72 and 4 at 2.78 Å) [cuboctahedron]", "Pd1, Pd2 and Pd3": "12 Pd at 2.78 to 2.81 Å [cuboctahedron]", "Pd4": "8 Pd at 2.74 Å, 2 Mg at 2.78 Å and 2 Ta at 2.78 Å [cuboctahedron]", "Pd5": "1 Ta at 2.72 Å, 10 Pd at 2.74 to 2.82 Å and 1 Mg at 2.76 Å [cuboctahedron]"}, "shortest_distances_of_other_pairs_Å": {"Mg–Ta": 3.94}, "lowest_mixture_of_other_formulas": [{"formula": "TaPd8", "space_group": "I4/mmm", "share_of_atoms": 0.562, "formation_energy_eV_per_atom": -0.328, "structure_is_from": "OQMD"}, {"formula": "MgPd7", "space_group": "Fm-3m", "share_of_atoms": 0.25, "formation_energy_eV_per_atom": -0.263, "structure_is_by_analogy": true}, {"formula": "MgPd5", "space_group": "Cmmm", "share_of_atoms": 0.188, "formation_energy_eV_per_atom": -0.334, "structure_is_from": "Alexandria"}], "energy_above_that_mixture_meV_per_atom": 29}, "structure": {"cell": {"a": 5.565, "c": 7.783}, "sites": [["Mg", "1a", 0, 0, 0], ["Ta", "1c", 0.5, 0.5, 0], ["Pd", "1b", 0, 0, 0.5], ["Pd", "1d", 0.5, 0.5, 0.5], ["Pd", "2e", 0, 0.5, 0.5], ["Pd", "2f", 0, 0.5, 0], ["Pd", "8r", 0.2529, 0.2529, 0.2451]], "relaxed_in": "r²SCAN", "before_relaxation": {"source": "a calculated one from the Alexandria database", "space_group": "P4/mmm", "cell": {"a": 5.636, "c": 7.802}, "sites": [["Mg", "1a", 0, 0, 0], ["Ta", "1c", 0.5, 0.5, 0], ["Pd", "1b", 0, 0, 0.5], ["Pd", "1d", 0.5, 0.5, 0.5], ["Pd", "2e", 0, 0.5, 0.5], ["Pd", "2f", 0, 0.5, 0], ["Pd", "8r", 0.253, 0.253, 0.2453]]}}, "notes_on_the_results": {"notes": ["No lower state came from starting with parallel or opposed spins."]}, "run_times": {"relaxation_and_ground_state": ["The learned potential PET-MAD, first guess at the structure, which DFT may not use (16 atoms): 14 s on 4 vCPUs (AMD EPYC).", "r²SCAN single point, 18 runs (16 atoms): from 18 s (150 k-points, light settings) to 54 s (150 k-points, spin-polarised, light settings) on 4 vCPUs (Intel Xeon), summing to 11 min.", "r²SCAN single point, 3 runs (16 atoms): from 16 s (150 k-points, spin-polarised, light settings) to 27 s (864 k-points) on 16 vCPUs (Intel Xeon), summing to 66 s.", "r²SCAN relaxation (16 atoms, 150 k-points, 5 steps): 12 s on 16 vCPUs (Intel Xeon).", "r²SCAN single point with band energies (16 atoms, 245 k-points, bands at 100 k-points): 20 s on 16 vCPUs (Intel Xeon).", "r²SCAN single point with density of states (16 atoms, 72 k-points, 576-point k-mesh for the density of states): 13 s on 16 vCPUs (Intel Xeon).", "r²SCAN+SOC single point with density of states (16 atoms, 72 k-points, 576-point k-mesh for the density of states): 36 s on 16 vCPUs (Intel Xeon).", "Together these used 83 vCPU-minutes."]}}